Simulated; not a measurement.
{"formula": "La4Co3FeO12", "space_group": "P-1", "property": "orbital make-up of the electronic states", "method": {"name": "r²SCAN+U (U = 2.3 eV on Co and 2.5 eV on Fe), with Löwdin's projections of the states", "program": "our DFT code", "known_error": "In our tests on eleven compounds of Cr to Ni, VASP's U, which acts on other orbitals than our DFT code's, gave the d states 1 to 9 points more of the valence edge, in one made the lowest empty state another band's, and moved the d states' centre up by up to 0.4 eV and the anion's p down by up to 0.6 in the five where those were compared, while another choice of orbitals often changes a share by 10 to 60% of itself."}, "notes": ["Our DFT code projects the states on free atoms' orbitals, made orthogonal by Löwdin's method, and our own script averages over energy, so counts and shares are approximate.", "A shell's centre is the mean energy of the middle 80% of its filled states, over all its element's atoms, and its marks are the means around their 10% and 90% points. Its count includes its share of the bonds, so a formally empty shell has one too.", "What a shell has below the lowest energy that is counted, as in the 2s bands of N, O and F, is left out, so its count can be short.", "Energies are from the valence-band top, and states are counted down to −12 eV. A shell may have gaps between its marks, so its centre is a mean and needn't be a level. Weight in a distant band can pull a mark far out, and the centre too.", "The U lowers the filled states of the shell that it acts on and raises the empty ones, so these figures depend on its size.", "The shares of the highest filled and the lowest empty state are means over any states that are degenerate with them. Those within 0.3 eV can differ, since a flatter band nearby can outweigh that state.", "The rest of the states lies in shells that aren't named, such as most elements' outer s, or in no orbital, as between the atoms. Most metals' empty p shells aren't projected on, so their neighbours' counts and shares take in part of that weight.", "The d shell of La is wide enough to take in part of the neighbours' states, so its weight in the filled states can be too high.", "The f shell of La is empty in the free atom, so its count is mixed in from other states, and its weight in the filled states depends much on the projection.", "The remaining notes are on the crystal's structure and ground state.", "In our tests on oxides, the gap in r²SCAN with a U missed measured ones by 0.5 eV on average, and was about as often too wide as too narrow.", "r²SCAN+U can choose the wrong magnetic order, or give one to a crystal that really has none."], "caution": "The crystal's structure or ground state is in some doubt; see the notes after the results.", "structure": {"cell": {"a": 5.451, "b": 5.518, "c": 7.669, "alpha": 90.12, "beta": 91.09, "gamma": 89.95}, "sites": [["La", "2i", 0.0048, 0.5002, 0.7526], ["La", "2i", 0.4978, 0.0014, 0.2493], ["Co", "1a", 0, 0, 0], ["Co", "1b", 0, 0, 0.5], ["Co", "1e", 0.5, 0.5, 0], ["Fe", "1h", 0.5, 0.5, 0.5], ["O", "2i", 0.0022, 0.0527, 0.2489], ["O", "2i", 0.216, 0.7063, 0.0249], ["O", "2i", 0.218, 0.2726, 0.5277], ["O", "2i", 0.292, 0.2183, 0.9721], ["O", "2i", 0.2739, 0.7834, 0.4744], ["O", "2i", 0.4993, 0.555, 0.7537]], "relaxed_in": "r²SCAN+U (U = 2.3 eV on Co and 2.5 eV on Fe)", "starting_structure": "a calculated one from the Materials Project"}, "values": {"filled_shells": {"La 5d": {"electrons_per_atom": 1.1, "centre_eV": -3.02, "lower_mark_eV": -5.1, "upper_mark_eV": -1.0}, "La 4f": {"electrons_per_atom": 0.2, "centre_eV": -2.12, "lower_mark_eV": -4.5, "upper_mark_eV": -0.8}, "Co 3d": {"electrons_per_atom": 7.0, "centre_eV": -3.17, "lower_mark_eV": -6.5, "upper_mark_eV": -0.6}, "Fe 3d": {"electrons_per_atom": 5.6, "centre_eV": -5.72, "lower_mark_eV": -6.9, "upper_mark_eV": -1.7}, "O 2p": {"electrons_per_atom": 4.9, "centre_eV": -2.64, "lower_mark_eV": -5.1, "upper_mark_eV": -0.7}}, "shares_within_0.3_eV_of_the_valence_band_top_percent": {"O 2p": 77, "Fe 3d": 10, "Co 3d": 9, "La 5d": 1, "La 4f": 1, "the rest": 3}, "shares_within_0.3_eV_of_the_conduction_band_bottom_percent": {"Co 3d": 83, "O 2p": 13, "La 5d": 2, "La 4f": 1, "Fe 3d": 1, "the rest": 1}, "shares_of_the_highest_filled_state_percent": {"O 2p": 79, "Fe 3d": 14, "Co 3d": 3, "La 5d": 1, "the rest": 2}, "shares_of_the_lowest_empty_state_percent": {"Co 3d": 86, "O 2p": 7, "Fe 3d": 3, "La 5d": 1, "the rest": 3}, "other_spins_edge_below_the_valence_band_top_eV": 0.25, "other_spins_edge_above_the_conduction_band_bottom_eV": 0.88, "top_and_bottom_have_opposite_spins": true}, "ground_state": {"method": "r²SCAN+U", "program": "our DFT code", "energy_above_hull_meV_per_atom": 0, "magnetic_order": "ferromagnetic", "kind_of_order_is_decided_in_this_method": false}, "notes_on_the_results": {"notes": ["The remaining notes are on the crystal's structure and ground state.", "The electrons with a U may settle in several states, and this is the lowest that a search found in this cell."]}, "run_times": {"this_property": ["Our DFT code, r²SCAN+U single point with density of states (20 atoms, 100 k-points, 800-point k-mesh for the density of states, spin-polarised): 3.6 min on 16 vCPUs (AMD EPYC)."]}}